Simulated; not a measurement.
{"formula": "Yb2RhIrO6", "space_group": "C2/m", "property": "Mössbauer parameters", "of": {"nucleus": "193Ir"}, "method": {"name": "r²SCAN", "program": "dft", "known_error": "These runs use the DFT code's usual PAW data, as the ground state did."}, "notes": ["The hyperfine field rests on the calculated magnetic order, leaves out its orbital and dipolar parts, which can be as large, and isn't given as a value. It has hardly been tested at this nucleus, and may be several times off.", "Spin–orbit coupling is left out, which can move the gradients at and beside Yb and Ir. In our tests it moved some heavy elements' by next to nothing, and Bi's in Bi₂Se₃ by over half.", "The gradients are those of the magnetic state, whose order, uneven filling of the orbitals or slight distortion can give a site a gradient or an asymmetry that the structure's symmetry forbids.", "The gradient at Ir depends on how its open d shell is filled, which spin–orbit coupling, left out here, can change. In our tests on four salts of Fe with nearly degenerate d orbitals, the splittings were mostly 1.6 to 3 times too large.", "The remaining notes are on the crystal's structure and ground state.", "r²SCAN binds trivalent Yb too weakly, by about 0.6 eV for each Yb atom beyond its usual error, and divalent YbCl₂ by 0.4, in our tests against measurement. It also puts Yb's filled 4f levels too high, which narrows the gap of a compound of divalent Yb or closes it.", "r²SCAN can give a metal moments that are too large, or that the real one lacks, and can choose the wrong order."], "caution": "The crystal's structure or ground state is in some doubt; see the notes after the results.", "values": {"sites": {"Ir": {"isomer_shift_mm_per_s": -1.29, "quadrupole_splitting_mm_per_s": -2.53, "Vzz_1e21_V_per_m2": -16.4, "asymmetry": 0.04, "Vzz_axis": "towards a neighbouring O", "contact_hyperfine_field_T": null}}}, "structure": {"cell": {"a": 9.578, "b": 3.198, "c": 7.226, "beta": 90.3}, "sites": [["Yb", "4i", 0.2476, 0, 0.7545], ["Rh", "2a", 0, 0, 0], ["Ir", "2c", 0, 0, 0.5], ["O", "4i", 0.0921, 0, 0.2515], ["O", "4i", 0.3651, 0, 0.0506], ["O", "4i", 0.3681, 0, 0.4502]], "relaxed_in": "r²SCAN", "starting_structure": "a guess, made by putting other elements into another crystal's structure, and relaxing or resizing it with learned potentials"}, "ground_state": {"method": "r²SCAN", "program": "dft", "energy_above_hull_meV_per_atom": 53, "magnetic_order": "ferromagnetic", "kind_of_order_is_decided_in_this_method": false}, "notes_on_the_results": {"notes": ["The parameters are for atoms at rest. Velocities are for the γ ray of 73 keV. The splitting has the sign of eQVzz, for the ground level's tabulated quadrupole moment Q of +751 mb (Stone, IAEA, INDC(NDS)-0833, 2021).", "At Ir the calculation gives a contact hyperfine field of −13.5 T, counted as positive along the crystal's net spin moment.", "By Löwdin's projections in the DFT code, Ir's d orbitals hold 7.21 electrons, and dxy + dx²−y² − (dxz + dyz)/2 − dz² is +0.04, with z along the axis of Vzz. These counts move charge from anions to cations, so they compare only between sites with like neighbours, and to about 0.03 electron. A positive imbalance makes Vzz more positive, but uneven p orbitals, which aren't counted, often outweigh it.", "The isomer shift is against Ir metal, from the density at the nucleus by a straight line that is fitted to the measured shifts of 7 sites. So few sites make the known error itself unsure, and five of them are complex ions, which we calculated in salts of our own choice.", "The remaining notes are on the crystal's structure and ground state.", "The magnetic order is undecided, since the lowest states are too close to rank with confidence.", "With an open 4f shell on Yb, the crystal may really have a gap: in our tests r²SCAN left none in NaYbS₂, to which HSE06 gave 2.2 eV."]}, "run_times": {"this_property": ["r²SCAN single point with electric field gradients (10 atoms, 3,456 k-points, spin-polarised): 5.4 min on 16 vCPUs (Intel Xeon).", "r²SCAN single point with electric field gradients on a coarser k-mesh as a check (10 atoms, 1,764 k-points, spin-polarised): 70 s on 16 vCPUs (Intel Xeon).", "r²SCAN single point (10 atoms, 864 k-points, spin-polarised): 3.2 min on 16 vCPUs (Intel Xeon).", "Together these used 2.6 vCPU-hours."]}}